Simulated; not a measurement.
{"formula": "Ag3Zn8Ga2", "space_group": "R-3m", "property": "orbital make-up of the electronic states", "method": {"name": "r²SCAN, with Löwdin's projections of the states", "program": "our DFT code", "known_error": "In our tests on 61 crystals, our DFT code and VASP agreed within 0.05 eV on a centre and 1 point on a share nine times in ten, but another choice of orbitals often changes a share by 10 to 60% of itself, and typically moves a centre by 0.1 eV, or by 0.3 for an early metal's d and 0.7 for a metal's p."}, "notes": ["Our DFT code projects the states on free atoms' orbitals, made orthogonal by Löwdin's method, and our own script averages over energy, so counts and shares are approximate.", "A shell's centre is the mean energy of the middle 80% of its filled states, over all its element's atoms, and its marks are the means around their 10% and 90% points. Its count includes its share of the bonds, so a formally empty shell has one too.", "In our tests against measurement (in arXiv:1505.05245 and arXiv:2007.11150), r²SCAN put the d states of Zn and Cd 1.6 to 3.2 eV too high.", "Energies are from the Fermi level, and states are counted down to −12 eV, or −17 for Zn 3d, Ga 4s and Ga 4p. A shell may have gaps between its marks, so its centre is a mean and needn't be a level. Weight in a distant band can pull a mark far out, and the centre too.", "Densities of states are of both spins, and are converged to about 5%, except beside narrow peaks and in dips. Those at the Fermi level are averaged over about 0.1 eV, so beside a steep edge they take in its tail."], "caution": "Some of these results are doubtful; see the notes after them.", "values": {"filled_shells": {"Ag 4d": {"electrons_per_atom": 9.8, "centre_eV": -5.25, "lower_mark_eV": -6.4, "upper_mark_eV": -4.3}, "Zn 3d": {"electrons_per_atom": 10.0, "centre_eV": -8.02, "lower_mark_eV": -8.7, "upper_mark_eV": -7.4}, "Ga 4s": {"electrons_per_atom": 1.6, "centre_eV": -6.14, "lower_mark_eV": -9.8, "upper_mark_eV": -1.3}, "Ga 4p": {"electrons_per_atom": 2.8, "centre_eV": -3.86, "lower_mark_eV": -8.4, "upper_mark_eV": -0.7}}, "states_at_the_fermi_level_per_eV_per_atom": 0.28, "mean_states_per_eV_per_atom_in_ranges_from_the_fermi_level": {"−1.5 to 0 eV": 0.26, "−0.3 to 0 eV": 0.27, "0 to 0.3 eV": 0.27, "0 to 1.5 eV": 0.28}, "shares_at_the_fermi_level_percent": {"Ga 4p": 28, "Ga 4s": 5, "Ag 4d": 3, "Zn 3d": 2, "the rest": 61}, "states_at_the_fermi_level_per_eV_per_atom_of_its_element": {"Ag 4d": 0.042, "Zn 3d": 0.008, "Ga 4s": 0.096, "Ga 4p": 0.51}}, "structure": {"cell": {"a": 5.049, "c": 28.525}, "sites": [["Ag", "3a", 0, 0, 0], ["Ag", "6c", 0, 0, 0.1825], ["Zn", "6c", 0, 0, 0.2732], ["Zn", "18h", 0.1658, 0.8342, 0.1015], ["Ga", "6c", 0, 0, 0.3575]], "relaxed_in": "r²SCAN", "starting_structure": "a calculated one from the Alexandria database"}, "ground_state": {"method": "r²SCAN", "program": "our DFT code", "energy_above_hull_meV_per_atom": 105, "magnetic_order": "none"}, "notes_on_the_results": {"notes": ["Within 1.5 eV of the Fermi level the density of states, per eV and atom and averaged over about 0.1 eV, is highest (0.32) at −0.80 eV. Within 1.5 eV of the Fermi level it is lowest (0.19) at −0.50 eV.", "The rest of the states lies in shells that aren't named, such as most elements' outer s, or in no orbital, as between the atoms. At the Fermi level it is so large that the named shells are a poor description. Most metals' empty p shells aren't projected on, so their neighbours' counts and shares take in part of that weight."]}, "run_times": {"this_property": ["Our DFT code, r²SCAN single point with density of states (13 atoms, 8×8×8 k-mesh, 15×15×15 k-mesh for the density of states): 46 s on 16 vCPUs (Intel Xeon)."]}}